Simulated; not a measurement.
{"compound": "Ga2(C4H11N2)2(Me)4", "formula": "C12H34Ga2N4", "g_per_mol": 373.9, "ligands_with_charges_guessed_from_their_bond_lengths": {"C4H11N2": "CC(C)(C)N[NH-], bound by 1 N to 2 metal atoms", "Me": "[CH3-], bound by 1 C"}, "crystal": "The start is a measured structure (at 153 K, Werner Uhl et al., 2011, doi:10.1021/ic1019839; COD 4324148). Some of its sites were disordered, and only one of each was kept. As it's used here, it's in Pca2_1 and is made of molecules, with 4 C12H34Ga2N4 in a primitive cell.", "method": "Plane-wave PAW DFT in VASP 6.6.1, at 520 eV, without spin–orbit coupling. rev-vdW-DF2 relaxed the crystal, with its cell and in its starting symmetry unless a mode at Γ proved clearly unstable, and the free molecule. r²SCAN-D4, r²SCAN+rVV10 and, in all but the dearest crystals, PBE0-D4 are single points on those structures. The compound is taken to stay this crystal and to evaporate whole: melting, other crystal forms, the loss of a ligand and decomposition weren't calculated, so a value doesn't show that it can be sublimed. Each molecule is in a cube that keeps it over 9 Å from its images, with a dipole correction. The crystal's k-mesh is 3×2×1 for its energies, in a primitive cell of 6.4×11.6×24.1 Å, and repeats over at least 10.5 Å for its relaxation. PBE0's exact exchange is cut off at 7 Å in both phases. No other size of molecule was tried in the vapour. Its vibrations weren't calculated, so it has no vapour pressure, and the crystal's stability is untested.", "known_errors": ["In a check against measurements, rev-vdW-DF2 met our marks for enthalpies and temperatures, but missed our mark for changes between like compounds. They're mostly halides, carbonyls, cyclopentadienyls and β-diketonates, with no amide or alkoxide. Some vibrations, single points and gases' shapes were redone after its first scores.", "On 69 measured crystals the enthalpy's mean error was 13% in rev-vdW-DF2, 13% in r²SCAN-D4, 19% in r²SCAN+rVV10 and 11% in PBE0-D4, with biases of +8%, +3%, +17% and +3%. Part of that is the measurements', as two of one compound differ by 13% on average, in the 39 that have several. In rev-vdW-DF2 the change between 92 like pairs was off by 14 kJ/mol (81% of its mean size), with the right sign in 40 of the 53 changes of 10 kJ/mol or more.", "On 29, the kelvins at which a measured pressure is reached were off by 8%, 12%, 8% and 12%, in that order of methods, and the pressures by a mean 1.0, 1.6, 1.0 and 1.7 powers of ten. For the 16 metal-organics, hypothetical packings included, log10 of the calculated pressure over the measured one averaged +1.2, +1.9, +0.1 and +2.4, and 9 M(acac)3's entropies of sublimation were 12 to 20% too high, which r²SCAN+rVV10's high enthalpies offset.", "Hypothetical packings were off by 24% in 25 enthalpies and 15% in 6 temperatures, in rev-vdW-DF2. The worst temperature, ZrBr4's, was off by -44%.", "A second DFT program, our DFT code, repeated 44 early crystals' static energies on the same structures. It differed by a mean 1.5% in r²SCAN+rVV10, but was always lower in rev-vdW-DF2: by 4 to 7% for compounds with carbon, and by up to 18% for halides.", "In small crystals, 680 eV (six tested) or finer grids (five) moved the static energies by 0.6% at most. Another 3 Å on the least vacuum and the mesh's least repeat (eleven) moved them by up to 0.3%, or 2% in SbI3. A larger cell for the vibrations moved six crystals' entropies by up to 1.6%, and their lowest optical modes by up to 7%, but in 39 whose first cell had forces of over 0.04 eV/Å it moved the entropy by up to 6%, and in 17 of those a low mode by 10 to 58%. ", "For a random 30 early molecules of over 35 atoms, a longer search of the gas's shapes, from another seed, gained at most 0.6 kJ/mol (0.3% of the static energy). "], "spin": {"net_unpaired_electrons": "0", "about": "No other spin of the crystal's own molecule was calculated. The monomer's spin was chosen separately."}, "sublimation": [{"change": "Ga2(C4H11N2)2(Me)4, crystal → Ga2(C4H11N2)2(Me)4, gas", "static_energy_kJ_per_mol": {"rev-vdW-DF2": 120.3, "r²SCAN-D4": 112.7, "r²SCAN+rVV10": 126.2, "PBE0-D4": 108.3, "range": "17.9 kJ/mol, 15% of their mean size"}, "enthalpy_at_298_K_kJ_per_mol_guessed_as_2RT_less": {"rev-vdW-DF2": 115.4, "r²SCAN-D4": 107.7, "r²SCAN+rVV10": 121.3, "PBE0-D4": 103.3, "range": "18.0 kJ/mol, 16% of their mean size"}}, {"change": "1/2 Ga2(C4H11N2)2(Me)4, crystal → GaC6H17N2 (the monomer), gas", "static_energy_kJ_per_mol": {"rev-vdW-DF2": 141.1, "r²SCAN-D4": 148.0, "r²SCAN+rVV10": 156.7, "PBE0-D4": 143.9, "range": "15.6 kJ/mol, 11% of their mean size"}, "enthalpy_at_298_K_kJ_per_mol_guessed_as_2RT_less": {"rev-vdW-DF2": 136.2, "r²SCAN-D4": 143.1, "r²SCAN+rVV10": 151.7, "PBE0-D4": 138.9, "range": "15.5 kJ/mol, 11% of their mean size"}}], "parts_of_the_first_static_energy_kJ_per_mol": {"parting_the_rigid_molecules_in_rev-vdW-DF2": 123.5, "their_relaxing_in_the_gas_in_rev-vdW-DF2": -3.2, "the_D4_term_of_r²SCAN-D4": 77.0, "the_D4_term_of_PBE0-D4": 124.6}, "in_rev-vdW-DF2": {"mean_bonds_Å": {"measured": {"Ga–C": 1.96, "Ga–N": 2.038}, "relaxed_crystal": {"Ga–C": 1.979, "Ga–N": 2.046}, "gas": {"Ga–C": 1.976, "Ga–N": 2.046}}, "crystal": {"density_g_per_cm3": 1.396, "short_contacts_between_molecules_Å": {"H···H": 2.2, "C···H": 2.83, "C···C": 3.81, "Ga···C": 4.05}, "space_group": "Pca2_1", "hall_symbol": "P 2c -2ac", "cell_Å_and_degrees": [24.127, 6.364, 11.586, 90.0, 90.0, 90.0], "fractional_sites": "Ga 0.8781 0.7593 0.8064; Ga 0.8704 0.7421 0.5513; N 0.7692 0.6813 0.6924; N 0.9796 0.8059 0.6632; N 0.8269 0.6205 0.6853; N 0.9226 0.8747 0.6719; C 0.7298 0.3139 0.6913; C 0.7432 0.5163 0.5074; C 0.6727 0.6362 0.6520; C 0.0205 0.1704 0.6691; C 0.0104 0.9540 0.8494; C 0.0769 0.8430 0.6951; C 0.7296 0.5339 0.6361; C 0.0208 0.9465 0.7192; C 0.8381 0.9989 0.8772; C 0.9187 0.5275 0.8822; C 0.8288 0.9739 0.4777; C 0.9119 0.5158 0.4723; H 0.7587 0.6880 0.7783; H 0.9897 0.7973 0.5770; H 0.7707 0.2370 0.6857; H 0.7005 0.2093 0.6464; H 0.7177 0.3211 0.7830; H 0.7113 0.4216 0.4636; H 0.7833 0.4376 0.4929; H 0.7446 0.6737 0.4681; H 0.6627 0.6531 0.7446; H 0.6401 0.5394 0.6121; H 0.6720 0.7933 0.6122; H 0.0522 0.2682 0.7116; H 0.9806 0.2516 0.6823; H 0.0295 0.1675 0.5759; H 0.0438 0.0441 0.8914; H 0.0101 0.7946 0.8859; H 0.9707 0.0325 0.8698; H 0.0844 0.8318 0.6012; H 0.0778 0.6834 0.7314; H 0.1108 0.9353 0.7335; H 0.7946 0.9635 0.8979; H 0.8381 0.1335 0.8174; H 0.8587 0.0485 0.9577; H 0.9369 0.5758 0.9652; H 0.9525 0.4756 0.8250; H 0.8909 0.3937 0.8988; H 0.8547 0.1160 0.4715; H 0.7918 0.0102 0.5296; H 0.8153 0.9333 0.3896; H 0.8857 0.4399 0.4065; H 0.9254 0.3945 0.5341; H 0.9492 0.5750 0.4283; H 0.8309 0.4595 0.6940; H 0.9201 0.0362 0.6638"}, "gas": {"Ga2(C4H11N2)2(Me)4": {"search": "The learned potential OrbMol-v2 relaxed 40 shaken starts, with any groups turned, and no other isomer tried. DFT relaxed the shape that it has in the crystal's start, and the potential's lowest. They ended within 0.3 kJ/mol.", "ligand_atoms_at_bonding_distance": "Ga has 2 C and 2 N (×2)", "dipole_D": 0.13, "structure_Å": "Ga 1.071 0.385 0.946; Ga -1.066 -0.336 -0.984; N 1.560 -1.738 -1.070; N -1.599 1.698 1.110; N 0.955 -0.429 -0.951; N -0.952 0.416 0.940; C 2.635 -3.493 -2.291; C 2.941 -1.132 -3.087; C 0.706 -2.266 -3.320; C -2.701 3.384 2.403; C -2.886 0.997 3.158; C -0.691 2.215 3.340; C 1.956 -2.129 -2.446; C -1.964 2.045 2.506; C 1.706 -1.035 2.169; C 1.804 2.200 0.700; C -1.880 -2.124 -0.804; C -1.615 1.147 -2.173; H 2.409 -1.746 -0.490; H -2.466 1.690 0.557; H 3.528 -3.418 -1.649; H 2.957 -3.879 -3.270; H 1.942 -4.215 -1.835; H 3.262 -1.488 -4.078; H 3.839 -1.012 -2.460; H 2.488 -0.139 -3.240; H 0.000 -2.981 -2.873; H 0.984 -2.625 -4.322; H 0.192 -1.300 -3.445; H -3.005 3.736 3.400; H -3.612 3.286 1.788; H -2.052 4.142 1.940; H -3.186 1.320 4.167; H -2.390 0.020 3.274; H -3.801 0.855 2.560; H -0.029 2.964 2.882; H -0.138 1.267 3.431; H -0.949 2.546 4.358; H 2.759 -1.299 1.975; H 1.104 -1.950 2.059; H 1.645 -0.702 3.216; H 2.141 2.638 1.651; H 1.036 2.859 0.270; H 2.670 2.177 0.019; H -2.773 -2.076 -0.160; H -1.158 -2.821 -0.353; H -2.193 -2.532 -1.776; H -1.520 0.852 -3.230; H -0.992 2.038 -2.002; H -2.665 1.434 -2.010; H 1.410 0.239 -1.591; H -1.378 -0.289 1.562"}, "GaC6H17N2 (the monomer)": {"search": "The learned potential OrbMol-v2 relaxed 40 shaken starts, with its groups turned and its ligands swung about the metal. DFT relaxed the shape that it has in the crystal's start, and the potential's lowest. They ended within 0.3 kJ/mol. The potential then pulled loose donor atoms onto the metal, and searched again if that helped. DFT relaxed the result, which gained under 0.3 kJ/mol, if anything.", "net_unpaired_electrons": 0, "ligand_atoms_at_bonding_distance": "Ga has 2 C and 1 N", "dipole_D": 1.02, "structure_Å": "Ga -1.093 0.908 0.538; N 0.677 0.431 0.400; N 1.251 -0.008 -0.818; C -1.637 1.445 2.350; C -2.140 0.790 -1.112; C 2.671 -1.765 0.290; C 0.456 -2.327 -0.763; C 2.383 -1.614 -2.202; C 1.693 -1.430 -0.848; H 1.313 0.413 1.204; H 2.056 0.587 -1.047; H -2.013 2.479 2.347; H -0.797 1.383 3.055; H -2.449 0.801 2.716; H -1.463 0.637 -1.963; H -2.736 1.700 -1.274; H -2.838 -0.059 -1.059; H 3.567 -1.123 0.239; H 3.003 -2.814 0.227; H 2.198 -1.629 1.275; H 0.744 -3.387 -0.833; H -0.241 -2.095 -1.583; H -0.067 -2.178 0.193; H 3.266 -0.957 -2.287; H 1.691 -1.370 -3.021; H 2.726 -2.652 -2.325"}}}, "run_times": ["r²SCAN single point on a molecule, to choose its spin, in VASP, 2 runs (26 to 52 atoms): 69 to 75 s each on 16 vCPUs (AMD EPYC, Intel Xeon).", "rev-vdW-DF2 relaxation of a crystal and its cell in VASP (208 atoms): 1,450 s on 32 vCPUs (AMD EPYC).", "single points on a crystal, up to r²SCAN+rVV10, in VASP (208 atoms): 543 s on 32 vCPUs (AMD EPYC).", "single points on a crystal, up to PBE0, in VASP (208 atoms): 9,799 s on 32 vCPUs (AMD EPYC).", "rev-vdW-DF2 single point on a molecule in its crystal's shape, in VASP (52 atoms): 116 s on 16 vCPUs (AMD EPYC).", "a search of a molecule's shapes, with the learned potential OrbMol-v2, 4 runs (26 to 52 atoms): 31 to 190 s each on 8 vCPUs (AMD EPYC, Intel Xeon).", "rev-vdW-DF2 relaxation of a molecule in VASP, 5 runs (26 to 52 atoms): 217 to 888 s each on 16 vCPUs (AMD EPYC, Intel Xeon).", "single points on a molecule, up to r²SCAN+rVV10, in VASP, 2 runs (26 to 52 atoms): 247 to 533 s each on 16 vCPUs (AMD EPYC).", "single points on a molecule, up to PBE0, in VASP, 2 runs (26 to 52 atoms): 88 to 886 s each on 16 vCPUs (AMD EPYC, Intel Xeon)."]}